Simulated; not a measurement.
{"material": "β-Ga₂O₃/β-Al₀.₇₅In₀.₅Ga₀.₇₅O₃ on β-Al₀.₇₅In₀.₅Ga₀.₇₅O₃(001)", "family": "junctions of β-Ga₂O₃'s alloys", "design": {"substrate": "beta-Al0.75In0.5Ga0.75O3", "face": "001", "first": "beta-Ga2O3", "second": "beta-Al0.75In0.5Ga0.75O3"}, "junction": "β-Ga₂O₃/β-Al₀.₇₅In₀.₅Ga₀.₇₅O₃ on β-Al₀.₇₅In₀.₅Ga₀.₇₅O₃(001)", "structure": "β-gallia", "substrate": "β-Al₀.₇₅In₀.₅Ga₀.₇₅O₃", "face": "(001)", "method": {"program": "dft", "version": "0.2.0 for most permittivities and relaxations of superlattices", "settings": "PAW at 520 eV. Each layer is relaxed in r²SCAN as a strained bulk crystal. Its band edges are those of a dielectric-dependent hybrid, which is PBE0 with its share of exact exchange set once to the inverse of the layer's electronic permittivity in r²SCAN. r²SCAN adds the shifts from a finer k-mesh and from spin–orbit coupling. The potentials at the atoms of an r²SCAN superlattice line up the two layers, whose middles are held while the interfaces relax, and the barriers are the mean of its two interfaces'."}, "check_against_measurements": {"summary": "The barrier for electrons was compared with 10 measured junctions of β-(Al,Ga)₂O₃ on β-Ga₂O₃ (Bhuiyan et al., 2020, 2021 and 2023; Wakabayashi et al., 2018), each a valence offset from photoemission plus measured gaps, with up to 52% Al, which was rounded to eighths. Its mean error was 0.07 eV in a value and 0.12 eV in a change between two junctions, but nine of the ten come from one laboratory and are uncertain by 0.15 to 0.2 eV, and four are on (100), which isn't offered here since its calculated value depends by up to 0.2 eV on where the alloy's cell is cut. The barrier for holes, on which the type of alignment rests, failed its check, and the face's effect, alloys with In or more Al, other substrates and the gaps are unchecked.", "properties": {"barrier for electrons": {"bar": "met", "least_change_taken_as_resolved": "0.2 eV"}}, "failed": {"barrier for holes": "an error in a change of 0.133 eV, against a bar of 0.06 and 0.125 for predicting no change"}}, "warnings": "An alloy is one small ordered cell, the interfaces are undoped, and the atoms don't vibrate. Whether a layer could be grown, or would relax its strain, separate or take another structure, is untested.", "definitions": "The barrier for electrons is the second layer's conduction edge less the first's, and that for holes is the first's valence edge less the second's. Of the four methods, the last is the result, and the only one that the check against measurements speaks of. The substrate only sets the lattice in the plane. Strain is positive under tension, against a lattice that in an alloy is interpolated linearly between calculated ones.", "barriers_from_the_first_layer_into_the_second_eV": {"r²SCAN": {"electrons": 0.156, "holes": -0.135}, "HSE06": {"electrons": 0.082, "holes": -0.139}, "dielectric-dependent hybrid": {"electrons": 0.15, "holes": -0.006}, "that hybrid with spin–orbit coupling": {"electrons": 0.15, "holes": -0.005}}, "calculated_alignment": "between straddling and staggered, as one barrier is under 0.1 eV", "layers": [{"material": "β-Ga₂O₃", "is_an_ordered_model_of_an_alloy": false, "strains_along_the_cell_vectors_in_the_plane_percent": [1.6, 1.48], "principal_strains_in_the_plane_percent": [1.48, 1.6], "strain_along_the_growth_percent": -0.92, "mean_bonds_A": {"Ga–O": 2.012, "Ga–O in tetrahedra": 1.853}, "electronic_permittivity_r2scan": 3.81, "share_of_exact_exchange": 0.263, "orbitals_of_the_edges_r2scan": {"valence": {"O 2p": 0.986, "Ga 3d": 0.011}, "conduction": {"O 2s": 0.313, "O 2p": 0.01, "Ga 4s": 0.669, "Ga 4p": 0.008}}, "gap_eV": {"r²SCAN": 2.807, "HSE06": 3.951, "dielectric-dependent hybrid": 4.797, "that hybrid with spin–orbit coupling": 4.797}, "structure_before_relaxing_A": {"symbols": ["O", "O", "O", "O", "O", "O", "O", "O", "O", "O", "O", "O", "Ga", "Ga", "Ga", "Ga", "Ga", "Ga", "Ga", "Ga"], "cell": [[12.45, 0.0, 0.0], [0.0, 3.084, 0.0], [-1.373968, 0.0, 5.589584]], "positions": [[1.903114, 0.0, 0.614854], [8.128114, 1.542, 0.614854], [5.82209, 0.0, 1.436523], [12.04709, 1.542, 1.436523], [9.695726, 0.0, 2.442648], [3.470726, 1.542, 2.442648], [1.380306, 0.0, 3.146936], [7.605306, 1.542, 3.146936], [5.253942, 0.0, 4.153061], [-0.971058, 1.542, 4.153061], [9.172918, 0.0, 4.97473], [2.947918, 1.542, 4.97473], [7.785574, 0.0, 1.755129], [1.560574, 1.542, 1.755129], [3.290458, 0.0, 3.834455], [9.515458, 1.542, 3.834455], [11.047837, 0.0, 1.145865], [4.822837, 1.542, 1.145865], [0.028195, 0.0, 4.443719], [6.253195, 1.542, 4.443719]]}, "structure_after_relaxing_A": {"symbols": ["O", "O", "O", "O", "O", "O", "O", "O", "O", "O", "O", "O", "Ga", "Ga", "Ga", "Ga", "Ga", "Ga", "Ga", "Ga"], "cell": [[12.45, 0.0, 0.0], [0.0, 3.084, 0.0], [-1.39836, 0.0, 5.589347]], "positions": [[1.853149, 0.0, 0.604708], [8.078149, 1.542, 0.604708], [5.825943, 0.0, 1.445479], [12.050943, 1.542, 1.445479], [9.673108, 0.0, 2.426554], [3.448108, 1.542, 2.426554], [1.378532, 0.0, 3.162793], [7.603532, 1.542, 3.162793], [5.225697, 0.0, 4.143868], [-0.999303, 1.542, 4.143868], [9.198491, 0.0, 4.984639], [2.973491, 1.542, 4.984639], [7.762403, 0.0, 1.751746], [1.537403, 1.542, 1.751746], [3.289237, 0.0, 3.837601], [9.514237, 1.542, 3.837601], [11.065727, 0.0, 1.17019], [4.840727, 1.542, 1.17019], [-0.014087, 0.0, 4.419157], [6.210913, 1.542, 4.419157]]}}, {"material": "β-Al₀.₇₅In₀.₅Ga₀.₇₅O₃", "is_an_ordered_model_of_an_alloy": true, "strains_along_the_cell_vectors_in_the_plane_percent": [0.0, 0.0], "principal_strains_in_the_plane_percent": [-0.0, 0.0], "strain_along_the_growth_percent": 0.46, "mean_bonds_A": {"In–O": 2.142, "Al–O": 1.978, "Al–O in tetrahedra": 1.803, "Ga–O in tetrahedra": 1.842}, "electronic_permittivity_r2scan": 3.53, "share_of_exact_exchange": 0.283, "orbitals_of_the_edges_r2scan": {"valence": {"O 2p": 0.97, "Al 3p": 0.011, "Ga 4p": 0.005}, "conduction": {"O 2s": 0.272, "O 2p": 0.106, "In 5s": 0.237, "In 5p": 0.015, "Al 3s": 0.092, "Al 3p": 0.006, "Ga 4s": 0.267, "Ga 4p": 0.005}}, "gap_eV": {"r²SCAN": 2.828, "HSE06": 3.894, "dielectric-dependent hybrid": 4.94, "that hybrid with spin–orbit coupling": 4.942}, "structure_before_relaxing_A": {"symbols": ["O", "O", "O", "O", "O", "O", "O", "O", "O", "O", "O", "O", "In", "Al", "In", "Al", "Al", "Ga", "Ga", "Ga"], "cell": [[12.45, 0.0, 0.0], [0.0, 3.084, 0.0], [-1.307134, 0.0, 5.694914]], "positions": [[1.910465, 0.0, 0.626441], [8.135465, 1.542, 0.626441], [5.839267, 0.0, 1.463593], [12.064267, 1.542, 1.463593], [9.724932, 0.0, 2.488678], [3.499932, 1.542, 2.488678], [1.417933, 0.0, 3.206237], [7.642933, 1.542, 3.206237], [5.303599, 0.0, 4.231321], [-0.921401, 1.542, 4.231321], [9.232401, 0.0, 5.068474], [3.007401, 1.542, 5.068474], [7.80656, 0.0, 1.788203], [1.58156, 1.542, 1.788203], [3.336306, 0.0, 3.906711], [9.561306, 1.542, 3.906711], [11.061537, 0.0, 1.167457], [4.836537, 1.542, 1.167457], [0.081328, 0.0, 4.527457], [6.306328, 1.542, 4.527457]]}, "structure_after_relaxing_A": {"symbols": ["O", "O", "O", "O", "O", "O", "O", "O", "O", "O", "O", "O", "In", "Al", "In", "Al", "Al", "Ga", "Ga", "Ga"], "cell": [[12.45, 0.0, 0.0], [0.0, 3.084, 0.0], [-1.297388, 0.0, 5.721141]], "positions": [[1.708773, -0.0, 0.618078], [8.243348, 1.542, 0.564816], [5.731296, -0.0, 1.460956], [12.016004, 1.542, 1.434242], [9.932262, 0.0, 2.58618], [3.316132, 1.542, 2.294601], [1.245405, -0.0, 3.086074], [7.85273, 1.542, 3.432049], [5.43486, 0.0, 4.239164], [-0.924081, 1.542, 4.265375], [9.452108, 0.0, 5.168558], [2.894796, 1.542, 5.146222], [7.867238, 0.0, 1.896537], [1.406737, 1.542, 1.709791], [3.311372, -0.0, 3.81626], [9.711632, 1.542, 4.042656], [11.134221, -0.0, 1.209223], [4.762191, 1.542, 1.135268], [0.034375, 0.0, 4.528259], [6.394723, 1.542, 4.577097]]}}], "superlattice": {"thicknesses_A": {"β-Al₀.₇₅In₀.₅Ga₀.₇₅O₃": 14.3, "β-Ga₂O₃": 14.0}, "atoms_held": [1, 4, 7, 10, 13, 16, 19, 21, 23, 25, 26, 28, 31, 34, 37, 39, 41, 44, 46, 48, 51, 53, 54, 56, 58, 60, 63, 66, 69, 72, 75, 78, 80, 82, 85, 88, 91, 93, 95, 98], "structure_before_relaxing_A": {"symbols": ["O", "O", "O", "O", "O", "O", "O", "O", "O", "O", "O", "O", "O", "O", "O", "O", "O", "O", "O", "O", "O", "O", "O", "O", "O", "O", "O", "O", "O", "O", "In", "In", "In", "Al", "Al", "Al", "In", "In", "Al", "Al", "Al", "Al", "Al", "Ga", "Ga", "Ga", "Ga", "Ga", "Ga", "Ga", "O", "O", "O", "O", "O", "O", "O", "O", "O", "O", "O", "O", "O", "O", "O", "O", "O", "O", "O", "O", "O", "O", "O", "O", "O", "O", "O", "O", "O", "O", "Ga", "Ga", "Ga", "Ga", "Ga", "Ga", "Ga", "Ga", "Ga", "Ga", "Ga", "Ga", "Ga", "Ga", "Ga", "Ga", "Ga", "Ga", "Ga", "Ga"], "cell": [[12.45, 0.0, 0.0], [0.0, 3.084, 0.0], [5.71063, 0.0, 28.27622]], "positions": [[1.708773, 0.0, 0.618078], [12.861385, 0.0, 6.339219], [11.563997, 0.0, 12.06036], [8.243348, 1.542, 0.564816], [6.94596, 1.542, 6.285957], [5.648572, 1.542, 12.007098], [5.731296, 0.0, 1.460956], [4.433908, 0.0, 7.182097], [3.13652, 0.0, 12.903238], [12.016004, 1.542, 1.434242], [10.718616, 1.542, 7.155383], [9.421228, 1.542, 12.876524], [9.932262, 0.0, 2.58618], [8.634874, 0.0, 8.307321], [7.337486, 0.0, 14.028462], [3.316132, 1.542, 2.294601], [2.018744, 1.542, 8.015742], [13.171356, 1.542, 13.736883], [1.245405, 0.0, 3.086074], [12.398017, 0.0, 8.807215], [7.85273, 1.542, 3.432049], [6.555342, 1.542, 9.15319], [5.43486, 0.0, 4.239164], [4.137472, 0.0, 9.960305], [11.525919, 1.542, 4.265375], [10.228531, 1.542, 9.986516], [9.452108, 0.0, 5.168558], [8.15472, 0.0, 10.889699], [2.894796, 1.542, 5.146222], [14.047408, 1.542, 10.867363], [7.867238, 0.0, 1.896537], [6.56985, 0.0, 7.617678], [5.272462, 0.0, 13.338819], [1.406737, 1.542, 1.709791], [12.559349, 1.542, 7.430932], [11.261961, 1.542, 13.152073], [3.311372, 0.0, 3.81626], [2.013984, 0.0, 9.537401], [9.711632, 1.542, 4.042656], [8.414244, 1.542, 9.763797], [11.134221, 0.0, 1.209223], [9.836833, 0.0, 6.930364], [8.539445, 0.0, 12.651505], [4.762191, 1.542, 1.135268], [3.464803, 1.542, 6.856409], [14.617415, 1.542, 12.57755], [12.484375, 0.0, 4.528259], [11.186987, 0.0, 10.2494], [6.394723, 1.542, 4.577097], [5.097335, 1.542, 10.298238], [10.360499, 0.0, 17.702234], [8.962139, 0.0, 23.291581], [4.135499, 1.542, 17.702234], [15.187139, 1.542, 23.291581], [14.333293, 0.0, 18.543005], [12.934933, 0.0, 24.132352], [8.108293, 1.542, 18.543005], [6.709933, 1.542, 24.132352], [5.730458, 0.0, 19.52408], [16.782098, 0.0, 25.113427], [11.955458, 1.542, 19.52408], [10.557098, 1.542, 25.113427], [11.284242, 0.0, 14.670972], [9.885882, 0.0, 20.260319], [8.487522, 0.0, 25.849666], [5.059242, 1.542, 14.670972], [16.110882, 1.542, 20.260319], [14.712522, 1.542, 25.849666], [15.131407, 0.0, 15.652047], [13.733047, 0.0, 21.241394], [12.334687, 0.0, 26.830741], [8.906407, 1.542, 15.652047], [7.508047, 1.542, 21.241394], [6.109687, 1.542, 26.830741], [6.654201, 0.0, 16.492818], [5.255841, 0.0, 22.082165], [16.307481, 0.0, 27.671512], [12.879201, 1.542, 16.492818], [11.480841, 1.542, 22.082165], [10.082481, 1.542, 27.671512], [3.819753, 0.0, 18.849272], [14.871393, 0.0, 24.438619], [10.044753, 1.542, 18.849272], [8.646393, 1.542, 24.438619], [13.194947, 0.0, 15.34578], [11.796587, 0.0, 20.935127], [10.398227, 0.0, 26.524474], [6.969947, 1.542, 15.34578], [5.571587, 1.542, 20.935127], [16.623227, 1.542, 26.524474], [7.123077, 0.0, 18.267716], [5.724717, 0.0, 23.857063], [13.348077, 1.542, 18.267716], [11.949717, 1.542, 23.857063], [9.891623, 0.0, 15.927336], [8.493263, 0.0, 21.516683], [7.094903, 0.0, 27.10603], [3.666623, 1.542, 15.927336], [14.718263, 1.542, 21.516683], [13.319903, 1.542, 27.10603]]}, "structure_after_relaxing_A": {"symbols": ["O", "O", "O", "O", "O", "O", "O", "O", "O", "O", "O", "O", "O", "O", "O", "O", "O", "O", "O", "O", "O", "O", "O", "O", "O", "O", "O", "O", "O", "O", "In", "In", "In", "Al", "Al", "Al", "In", "In", "Al", "Al", "Al", "Al", "Al", "Ga", "Ga", "Ga", "Ga", "Ga", "Ga", "Ga", "O", "O", "O", "O", "O", "O", "O", "O", "O", "O", "O", "O", "O", "O", "O", "O", "O", "O", "O", "O", "O", "O", "O", "O", "O", "O", "O", "O", "O", "O", "Ga", "Ga", "Ga", "Ga", "Ga", "Ga", "Ga", "Ga", "Ga", "Ga", "Ga", "Ga", "Ga", "Ga", "Ga", "Ga", "Ga", "Ga", "Ga", "Ga"], "cell": [[12.45, 0.0, 0.0], [0.0, 3.084, 0.0], [5.71063, 0.0, 28.27622]], "positions": [[1.730354, 0.0, 0.64834], [12.861385, 0.0, 6.339219], [11.595661, 0.0, 12.087072], [8.177072, 1.542, 0.495376], [6.94596, 1.542, 6.285957], [5.646178, 1.542, 11.986346], [5.705131, 0.0, 1.489544], [4.433908, 0.0, 7.182097], [3.063592, -0.0, 12.830041], [12.032631, 1.542, 1.448335], [10.718616, 1.542, 7.155383], [9.458075, 1.542, 12.910905], [9.918236, -0.0, 2.587013], [8.634874, 0.0, 8.307321], [7.288793, -0.0, 13.930148], [3.323043, 1.542, 2.284019], [2.018744, 1.542, 8.015742], [13.170869, 1.542, 13.874166], [1.254029, 0.0, 3.098125], [12.398017, 0.0, 8.807215], [7.843937, 1.542, 3.409961], [6.555342, 1.542, 9.15319], [5.432719, 0.0, 4.262952], [4.137472, 0.0, 9.960305], [11.520501, 1.542, 4.257354], [10.228531, 1.542, 9.986516], [9.452108, 0.0, 5.168558], [8.172092, 0.0, 10.886617], [2.894796, 1.542, 5.146222], [13.988726, 1.542, 10.865027], [7.85785, -0.0, 1.846166], [6.56985, 0.0, 7.617678], [5.163394, -0.0, 13.280935], [1.424845, 1.542, 1.739978], [12.559349, 1.542, 7.430932], [11.325963, 1.542, 13.194608], [3.330686, 0.0, 3.814311], [2.013984, 0.0, 9.537401], [9.694894, 1.542, 4.041025], [8.414244, 1.542, 9.763797], [11.144913, 0.0, 1.255659], [9.836833, 0.0, 6.930364], [8.568443, -0.0, 12.628313], [4.765708, 1.542, 1.100077], [3.464803, 1.542, 6.856409], [14.523639, 1.542, 12.600407], [12.484375, 0.0, 4.528259], [11.200576, 0.0, 10.261349], [6.394723, 1.542, 4.577097], [5.091002, 1.542, 10.284397], [10.385389, 0.0, 17.709226], [8.962139, 0.0, 23.291581], [4.105713, 1.542, 17.699322], [15.187139, 1.542, 23.291581], [14.333293, 0.0, 18.543005], [12.941577, 0.0, 24.148903], [8.108293, 1.542, 18.543005], [6.708784, 1.542, 24.108959], [5.730458, 0.0, 19.52408], [16.790771, 0.0, 25.141643], [11.955458, 1.542, 19.52408], [10.545638, 1.542, 25.092823], [11.207947, -0.0, 14.584003], [9.885882, 0.0, 20.260319], [8.468446, -0.0, 25.83944], [5.055678, 1.542, 14.792427], [16.110882, 1.542, 20.260319], [14.73606, 1.542, 25.865085], [15.067724, -0.0, 15.588244], [13.733047, 0.0, 21.241394], [12.296999, -0.0, 26.829574], [8.953401, 1.542, 15.690721], [7.508047, 1.542, 21.241394], [6.123394, 1.542, 26.807834], [6.707716, 0.0, 16.483398], [5.255841, 0.0, 22.082165], [16.396237, 0.0, 27.795656], [12.844806, 1.542, 16.466464], [11.480841, 1.542, 22.082165], [10.034828, 1.542, 27.617145], [3.819753, 0.0, 18.849272], [14.907178, 0.0, 24.449814], [10.044753, 1.542, 18.849272], [8.624867, 1.542, 24.43083], [13.097914, -0.0, 15.287809], [11.796587, 0.0, 20.935127], [10.37237, -0.0, 26.475994], [7.060375, 1.542, 15.347946], [5.571587, 1.542, 20.935127], [16.632382, 1.542, 26.61518], [7.128139, 0.0, 18.266516], [5.724717, 0.0, 23.857063], [13.335288, 1.542, 18.251911], [11.949717, 1.542, 23.857063], [9.917678, 0.0, 15.933927], [8.493263, 0.0, 21.516683], [7.08684, 0.0, 27.124762], [3.585031, 1.542, 15.949807], [14.718263, 1.542, 21.516683], [13.298949, 1.542, 27.053194]]}}, "run_times": ["r²SCAN relaxation of a strained layer in the DFT code, 2 runs (20 atoms): 25 to 32 s each on 16 vCPUs (AMD EPYC, Intel Xeon).", "r²SCAN bands and permittivity of a strained layer in the DFT code, 2 runs (20 atoms): 81 to 159 s each on 16 vCPUs (AMD EPYC, Intel Xeon).", "r²SCAN, HSE06, dielectric-dependent hybrid and spin–orbit levels of a strained layer in the DFT code, 2 runs (20 atoms): 134 to 180 s each on 16 vCPUs (Intel Xeon).", "r²SCAN relaxation of the superlattice (100 atoms): 76 s on 16 vCPUs (AMD EPYC)."]}